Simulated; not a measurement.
{"step": "SiHCl3* → SiHCl2* + Cl*", "covered_by": "Br*, 10 in the cell, or 7.4 a nm²", "face": "Mo₃Si(110)", "about": "Part of a network of reactions for the thermal atomic layer deposition of Mo3Si on itself. The slab was cut from the crystal at rev-vdW-DF2's lattice (a = 4.891 Å), and is 6.7 Å thick, with its lowest 44% of atoms held and Si outermost. In rev-vdW-DF2 it had the lowest surface energy of 15 endings of 5 low-index faces that aren't polar, each in its smallest cell, at chemical potentials midway between those of the film's equilibria with its two neighbouring solids. In rev-vdW-DF2's tests of this slab with Cl, CO and an adatom, a finer k-mesh than the energies' moved an energy of adsorption by up to 0.008 eV (0.5%), a wider cell (where the site was the same) by 0.005 eV (0.3%), and more held layers by 0.05 eV (3.1%), where the percentages are of those energies' mean size.", "method": "Plane-wave PAW DFT in our DFT code. rev-vdW-DF2 made the structures and vibrations, from starts that learned potentials proposed, and r²SCAN+rVV10, optB88-vdW and RPBE are single points on those structures. optB88-vdW is close kin to rev-vdW-DF2, so their agreement shows little. RPBE has no dispersion, so it binds large fragments too weakly, to the slab and to each other. A star marks what is adsorbed. Energies are electronic, with no zero-point energy unless they say so. PET-MAD ran with D3 dispersion. The slab is Mo48Si24, with its lowest 32 atoms held, in a cell of 1.35 nm² by 27.5 Å, with a dipole correction. Its k-mesh is 2×2 shifted for structures and 3×3 shifted for energies, which are extrapolated from a Gaussian smearing of 0.2 eV. Each energy had a search for lower electronic states. rev-vdW-DF2's also tested for a magnet, and the other methods have spin only where it found one. In a bond or a structure the slab's atoms are marked (s) and the layer's (l), and z is from the slab's highest atom under the layer alone. Atoms count as bonded within 1.22 times the sum of their covalent radii plus 0.1 Å, and hollows of different stacking aren't told apart. Wavenumbers are with the slab held still, so by the reduced mass the stretch of a bond to one of its atoms is too low, by up to about half where that atom is much the lighter. The layer is held still too, so the stretch of a heavy atom's bond to one of its light atoms can be several times too low. The layer's copies are spectators, and whatever the equation names is added to them. Every structure has that same count, which stay whole on the slab but are arranged anew, and its energy is taken against the layer alone, as its own search arranged it, which needn't be the lowest way. What is added can squeeze the spectators into the rest of a small cell, which can cost more than on a wide face at this coverage. Only a metal atom that is added, bare or in a complex, may bond to spectators, and not if one of its ligands is their like. Any other bond to one counts as another species, and so as another step. Whether such a layer would form, or last at a process's temperature, isn't tested here. Each reactant and product is at its lowest found, in a cell of its own with the whole layer. But SiHCl3* was sought by landing the free molecule, so a lower form may lie behind a barrier. A path may pass through such a form, and the values still count from the given one.", "the_layer_alone_in_rev-vdW-DF2": {"copies_by_their_bonds": {"Br to 1 Mo and 1 Si": 6, "Br to 1 Mo": 2, "Br to 1 Si": 2}}, "search": "The learned potential PET-MAD began 36 scans and 80 guesses with the bonds half made, tried tops in 176 further arrangements of the spectators, and refined the lowest. DFT tried 2 of its lowest paths, and a lower one may exist. Moves between sites, of the spectators too, are taken to be faster than the step.", "known_errors": ["Against 15 barriers of small molecules on Ru, Rh, Ir and NiAl, derived from measurements (three are those of functionals that match molecular beams, one of them RPBE), the mean absolute error was 0.41 eV (46% of the mean size) in rev-vdW-DF2, 0.50 (55%) in r²SCAN+rVV10, 0.35 (39%) in optB88-vdW and 0.16 (18%) in RPBE. On average rev-vdW-DF2 put the 7 from the gas 0.56 eV (77%) too low, the 5 splittings on the surface 0.29 eV (31%) too low and the 3 recombinations 0.28 eV (22%) too high. In rev-vdW-DF2, 29 differences between them of over 0.2 eV (0.87 on average) were 58% off, and 86% had the right sign. So rev-vdW-DF2 missed our pass mark (0.2 eV and 25%, with differences under 50% off and 85% right in sign). RPBE met it. Trends between faces are barely tested. No measured case had a halogen, a precursor or a large ligand, or was on Mo or a silicide.", "That check is of clean faces. Among spectators only two values were checked, water's binding among O on Ru and CO's barrier to burning among O on Rh (with 0.44 of a layer, against the measured 0.5), and the mean absolute error was 0.18 eV (20% of the mean size) in rev-vdW-DF2, 0.33 (37%) in r²SCAN+rVV10, 0.18 (21%) in optB88-vdW and 0.27 (30%) in RPBE. These are too few for a pass.", "A lower arrangement may exist. A fragment that is no step's reactant has seldom had such a start.", "Of 161 random states and tops on covered faces, a search twice as long from another seed found one lower by over 0.1 eV for 29 (18%), by 1.12 eV at most, and only a higher one for 25. It found one for 1 of the 2 that had none.", "In 14 random cases with no spin in the narrower cells, VASP's r²SCAN+rVV10 gave the saddles' heights over their two ends within 0.008 eV of this program's on average (1.0% of their mean size), and 0.04 eV at worst."], "outcome": "The top is a saddle that was converged on DFT's forces, with a negative curvature along its mode. DFT relaxations from its two sides gave the structures before and after it. Those could stop at 0.05 eV/Å, so either may be a shelf and no true minimum.", "top_above_the_reactants_eV": {"covered": {"rev-vdW-DF2": 2.23, "r²SCAN+rVV10": 2.45, "optB88-vdW": 2.33, "RPBE": 3.43, "range": "1.20 eV, 46% of their mean size (0.22 eV without RPBE)"}, "clean": {"rev-vdW-DF2": 0.01, "r²SCAN+rVV10": 0.0, "optB88-vdW": 0.02, "RPBE": 0.08}}, "top_above_the_free_molecule_eV": {"covered": {"rev-vdW-DF2": 1.91, "r²SCAN+rVV10": 2.1, "optB88-vdW": 1.89, "RPBE": 3.67, "range": "1.78 eV, 74% of their mean size (0.21 eV without RPBE)", "signs": "agree"}, "clean": {"rev-vdW-DF2": -0.48, "r²SCAN+rVV10": -0.51, "optB88-vdW": -0.54, "RPBE": 0.29}}, "top_above_the_products_eV": {"covered": {"rev-vdW-DF2": 0.52, "r²SCAN+rVV10": 0.65, "optB88-vdW": 0.44, "RPBE": 0.31, "range": "0.34 eV, 71% of their mean size (0.21 eV without RPBE)"}, "clean": {"rev-vdW-DF2": 1.02, "r²SCAN+rVV10": 0.93, "optB88-vdW": 0.92, "RPBE": 0.84}}, "reaction_energy_eV": {"covered": {"rev-vdW-DF2": 1.71, "r²SCAN+rVV10": 1.8, "optB88-vdW": 1.89, "RPBE": 3.12, "range": "1.41 eV, 66% of their mean size (0.18 eV without RPBE)", "signs": "agree"}, "clean": {"rev-vdW-DF2": -1.01, "r²SCAN+rVV10": -0.93, "optB88-vdW": -0.89, "RPBE": -0.76}}, "rates": {"about": "By transition-state theory, at kT/h over the highest in free energy of the top and the two sides, with no tunnelling, diffusion or count of equivalent paths. Where two fragments meet, a constant is per site, and is to be multiplied by both coverages. The adsorbate's atoms vibrate harmonically on a rigid slab, with imaginary modes and those under 50 cm⁻¹ raised to that, which understates the entropy of what is loosely bound. They leave out the layer's own vibrations and the entropy of its arrangements.", "°C": [200, 300, 400], "forward": {"rev-vdW-DF2_zero_point_change_to_the_top_eV": -0.03, "rev-vdW-DF2_prefactor_over_the_top_at_300_°C_per_s": "1.9e+11", "log10_rate_constant_per_s": {"rev-vdW-DF2": [-12.2, -8.1, -5.2], "r²SCAN+rVV10": [-14.6, -10.1, -6.9], "optB88-vdW": [-13.2, -9.0, -5.9], "RPBE": [-25.0, -18.7, -14.2], "range": [12.8, 10.6, 9.0], "range_without_RPBE": [2.4, 2.0, 1.7]}}, "backward": {"rev-vdW-DF2_zero_point_change_to_the_top_eV": -0.03, "rev-vdW-DF2_prefactor_over_the_top_at_300_°C_per_s": "5.9e+12", "log10_rate_constant_per_s": {"rev-vdW-DF2": [7.5, 8.4, 9.1], "r²SCAN+rVV10": [6.1, 7.2, 8.1], "optB88-vdW": [8.3, 9.1, 9.7], "RPBE": [9.7, 10.2, 10.6], "range": [3.6, 3.0, 2.5], "range_without_RPBE": [2.2, 1.9, 1.6]}}, "from_the_gas": {"about": "Of an ideal gas that is trapped at every collision, and then either leaves or takes this step, on 15 sites a nm². It assumes a free way to where the path begins, which may be a ready hole in the layer, so the real chance may be orders of magnitude lower.", "collisions_per_site_and_s_at_10_Pa": [6900.0, 6300.0, 5800.0], "log10_chance_per_collision_if_the_way_in_is_free": {"rev-vdW-DF2": [-25.5, -21.7, -19.1], "r²SCAN+rVV10": [-27.5, -23.4, -20.5], "optB88-vdW": [-25.2, -21.5, -18.9], "RPBE": [-44.2, -37.2, -32.2], "range": [19.0, 15.7, 13.3], "range_without_RPBE": [2.3, 1.9, 1.6]}}}, "in_rev-vdW-DF2": {"apart": {"SiHCl3*": "it lies clear of the slab", "Cl*": "Cl to 1 Si", "SiHCl2*": "Si to 1 Mo"}, "along_the_path": {"before": {"eV_against_the_top_on_the_structures_mesh": -1.58, "parting_Cl1–Si2_Å": 2.04, "bonded": "it lies clear of the slab"}, "top": {"eV_against_the_top_on_the_structures_mesh": 0.0, "parting_Cl1–Si2_Å": 2.6, "bonded": "Cl to 1 Mo; Si to 1 Si"}, "after": {"eV_against_the_top_on_the_structures_mesh": -0.04, "parting_Cl1–Si2_Å": 3.11, "bonded": "Cl to 1 Mo; Si to 1 Si"}}, "at_the_top": {"bonds_to_the_slab_Å": {"Cl1–Mo(s)": [2.41], "Si2–Si(s)": [2.74]}, "own_bonds_Å": {"Cl1–Si2": 2.6, "Si2–H3": 1.49, "Si2–Cl4": 2.08, "Si2–Cl5": 2.09}, "bader_charge_e": -0.41, "bader_charges_e": {"Cl1": -0.52, "Si2": 2.12, "H3": -0.59, "Cl4": -0.71, "Cl5": -0.71}, "work_function_eV": {"the_layer_alone": 5.41, "with_it": 5.74}, "wavenumbers_cm-1": "40i 67 79 92 107 115 162 186 209 274 444 501 702 788 2100", "to_the_nearest_spectators_Å": ["H3–Br(l) 2.51", "Cl1–Br(l) 3.19", "Cl4–Br(l) 3.24"], "structure_Å": "Cl1 0.00 0.00 1.74; Si2 -2.09 1.23 2.68; H3 -3.08 2.35 2.65; Cl4 -3.03 -0.19 3.86; Cl5 -0.74 2.03 4.08; Mo(s) 0.07 -0.06 -0.67; Si(s) -2.29 0.89 -0.02; Br(l) -5.34 2.58 1.60; Br(l) 1.59 -2.73 2.17; Br(l) -2.12 -2.75 2.12"}}, "notes": ["SiHCl3* is bound differently on the clean face (H to 1 Mo), so the two faces' values are of unlike states.", "On the clean face, the reactants are still whole on both sides of the saddle, so it only changes how they're bound.", "In RPBE the reactant lies above the free molecule at this structure, so barriers and rates from that state mean little there."], "doubts": ["Some of these results are doubtful; see the notes after them."], "notes_on_the_results": {"doubts": ["In rev-vdW-DF2 1 of 5 starts of SiHCl2* didn't stay as they were. The lowest of those bonded to a spectator, or changed or pushed off one, 0.77 eV below the given state, which may be short-lived."]}, "run_times": ["a search for a fragment's layers with the learned potential PET-MAD (92 atoms): 2,892 s on 16 vCPUs (AMD EPYC).", "anneals by molecular dynamics, and relaxations with a learned potential, and not DFT (82 atoms): 86 s on one shared H100.", "relaxations with a learned potential, and not DFT (82 atoms): 2 s on one shared H100.", "rev-vdW-DF2 relaxation of a slab in our DFT code, 5 runs (82 atoms): 75 to 136 s each on 16 vCPUs (AMD EPYC).", "rev-vdW-DF2 single point on a slab in our DFT code, with a search for lower electronic states, 4 runs (82 to 87 atoms): 53 to 454 s each on 16 vCPUs (AMD EPYC, Intel Xeon).", "a search for a fragment's poses with the learned potential PET-MAD (77 atoms): 608 s on 16 vCPUs (AMD EPYC).", "a search for a step's saddles with the learned potential PET-MAD, 2 runs (77 to 87 atoms): 1,051 to 4,775 s each on 16 vCPUs (AMD EPYC).", "a search for a fragment's poses among spectators with the learned potential PET-MAD (87 atoms): 393 s on 16 vCPUs (AMD EPYC).", "rev-vdW-DF2 search for a saddle and its ends in our DFT code, with the learned potential PET-MAD choosing the steps (87 atoms): 978 s on 16 vCPUs (AMD EPYC).", "r²SCAN+rVV10 single point on a slab in our DFT code, with a search for lower electronic states, 2 runs (82 to 87 atoms): 157 to 534 s each on 16 vCPUs (AMD EPYC, Intel Xeon).", "optB88-vdW single point on a slab in our DFT code, with a search for lower electronic states, 2 runs (82 to 87 atoms): 82 to 193 s each on 16 vCPUs (Intel Xeon).", "RPBE single point on a slab in our DFT code, with a search for lower electronic states, 2 runs (82 to 87 atoms): 39 to 72 s each on 16 vCPUs (AMD EPYC, Intel Xeon).", "rev-vdW-DF2 force constants of an adsorbate by finite differences in our DFT code (87 atoms): 1,168 s on 16 vCPUs (Intel Xeon)."]}